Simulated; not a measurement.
{"formula": "Ni2Rh2Zn3", "space_group": "C2/m", "property": "optical response and colour of a metal", "method": {"name": "r²SCAN", "program": "dft", "known_error": "In our tests on 21 metals, its reflectance near 633 nm missed the measured one by 4 percentage points in the median, but by 19 to 28 in copper, TiN and AuAl₂, and in an earlier test by 38 in VN."}, "notes": ["The spectrum is that of independent particles, without local fields or spin–orbit coupling. The free electrons' damping isn't calculated, but taken as 0.1 eV. The transitions between bands are smeared by 0.1 eV, and their lifetimes, which would smooth peaks and dips, are left out.", "A reflectance is a flat surface's at normal incidence, and the colour is that of its mirror reflection in daylight. They and ε are means over polarisations. The film is free-standing and has that mean ε, and the sunlight is AM1.5G. The sphere is far smaller than the wavelength, and a value for a range is a mean over photon energy.", "The lowest plasmon is taken as the first energy at which ε₁ rises through zero with an ε₂ under 2, or under 5 if that zero is sharp. The strongest peak of energy loss can lie far higher. Over 8 eV ε₁ often grazes zero, so the plasmon can be many eV wide, and another zero could have counted. Its energy hasn't been tested against measurement."], "structure": {"cell": {"a": 7.822, "b": 3.86, "c": 5.946, "beta": 101.82}, "sites": [["Ni", "4i", 0.138, 0, 0.4331], ["Rh", "4i", 0.2966, 0, 0.8457], ["Zn", "2a", 0, 0, 0], ["Zn", "4i", 0.416, 0, 0.2948]], "relaxed_in": "r²SCAN", "starting_structure": "a calculated one from the Alexandria database"}, "values": {"unscreened_plasma_energy_of_free_electrons_eV": 4.24, "least_unscreened_plasma_energy_over_polarisations_eV": 3.44, "polarisation_of_plasmon_and_onset": "in the direction in which the crystal conducts best", "lowest_plasmon_eV": 15.5, "interband_onset_eV": null, "reflectance_percent": {"450 nm": 54, "550 nm": 60, "633 nm": 62, "650 nm": 63}, "permittivity_at_633_nm": {"ε1": -8.1, "ε2": 20}, "interband_ε2": {"0.5 eV": 75, "0.75 eV": 63, "1 eV": 50, "1.25 eV": 36, "1.5 eV": 28, "2 eV": 19, "3 eV": 10, "5 eV": 8.2}, "plasmonic_quality_−ε1/ε2_at_633_nm": 0.4, "colour_CIELAB": {"L*": 82, "a*": 0, "b*": 6, "C*": 6}, "sunlight_absorbed_by_an_opaque_piece_percent": 36, "daylight_through_a_10_nm_film_percent": 25, "width_of_hyperbolic_range_eV": 0.0, "absorption_of_a_small_sphere_in_water_um2_per_um3": {"400 to 700 nm": 19, "700 to 1350 nm": 4.2}, "mean_interband_ε2_from_800_to_2500_nm": 49}, "ground_state": {"method": "r²SCAN", "program": "dft", "energy_above_hull_meV_per_atom": 109, "magnetic_order": "none"}, "notes_on_the_results": {"notes": ["The free electrons' plasma energy is 4.24 eV (5.2 perpendicular to the bc plane, 3.9 along b and 3.4 along c). The plasmon is given for light polarised in the direction in which the crystal conducts best. That polarisation's ε₁ first rises through zero at 7.11 eV, but with an ε₂ of 4.1 that is too damped to count as a plasmon. With such a loss a zero counts only if its width is under a fifth of its energy, and this one's width is 6.09 eV. The lowest zero that is sharp, or has little loss, is the plasmon at 15.50 eV.", "For light polarised in the direction in which the crystal conducts best, the ε₂ of the transitions between bands is already over 1 at 0.3 eV, the lowest energy that is looked at, so no onset is given. A clear window, in which it stays under 1 just above the plasmon, is looked for only where the plasmon lies under 5 eV.", "At 633 nm, depending on the polarisation, the reflectance runs from 60 to 64%, a contrast of 4 points.", "The absorption of a small sphere of it in water has no strong, clear peak between 0.5 and 5 eV, but rises to 59 μm² per μm³ by 5 eV. The sphere's plasmon needs ε₁ near −3.5 and a small ε₂.", "From 3.49 eV to 4.96 eV, ε₁ is negative for one polarisation and positive for another, and that is the widest of several such stretches. But to count as hyperbolic it has to be larger in size than ε₂ in both, and no such range is 0.05 eV wide. Within that stretch it comes nearest at 4.82 eV, where ε is −1.3 + 7.5i perpendicular to the bc plane and 1.7 + 9.6i along c."]}, "run_times": {"this_property": ["r²SCAN single point with independent-particle optics (7 atoms, 726 k-points, 103 bands, k·p interpolation between the k-points): 3.9 min on 4 vCPUs (Intel Xeon)."]}}